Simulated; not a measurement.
{"formula": "PrPt", "space_group": "Cmcm", "property": "relaxed structure and formation energy", "method": {"name": "r²SCAN", "program": "our DFT code", "known_error": "On compounds of trivalent lanthanides with 4f in the core in our tests, it missed measured volumes by 1.5% and five formation enthalpies by 0.1 eV per atom on average. Its competing phases and elements may have used one too. Put on one zero, their energies agreed within 0.13 meV per atom in nine of ten, but about one magnetic run in fifty ended in another state."}, "notes": ["A learned potential took the relaxation's first steps, and DFT finished it. No distortion of lower symmetry was looked for, except any that an order of spins or orbitals brings, so the crystal may be unstable against one.", "The values with spin–orbit coupling rest on a further run, with no atom moved. All the others leave it out. In our tests on six compounds, our DFT code and VASP differed by 0.01 eV per atom on average in the coupling's effect on the formation energy. The coupling's change in the states at the Fermi level is from a coarse mesh of k-points, which in our tests left it up to 0.06 per eV per atom off.", "The hull is built from a list of measured and predicted phases of these elements, in the same method. Most of those were relaxed by a learned potential and then loosely by DFT, which in a few left the potential's cell as it was.", "The states at the Fermi level are averaged over about 0.1 eV.", "The formation energy is relative to double hcp Pr and fcc Pt.", "Pr is calculated as trivalent, with its 4f electrons held in the core, so their moment and levels are left out. Its PAW file is pslibrary's, regenerated with an added f projector that was set by agreement with VASP.", "Holding 4f in the core leaves false steps in formation energy from one lanthanide to the next. The energy above the hull mostly cancels these steps. A frozen 4f shell overstates the lanthanides' contraction. In our r²SCAN tests against measured cells, insulators' volumes were typically 2% too large with Pr or Nd and 1 to 2% too small with Dy to Tm, against 0.5% too large with Y, La or Lu.", "Its values with spin–orbit coupling are our DFT code's without it, plus the changes that VASP finds in r²SCAN, since our DFT code can't add it with our PAW files that hold 4f electrons in the core."], "structure": {"cell": {"a": 3.955, "b": 10.936, "c": 4.563}, "sites": [["Pr", "4c", 0, 0.137, 0.25], ["Pt", "4c", 0, 0.4126, 0.25]], "relaxed_in": "r²SCAN", "before_relaxation": {"source": "a calculated one from the Materials Project", "space_group": "Cmcm", "cell": {"a": 3.958, "b": 10.939, "c": 4.555}, "sites": [["Pr", "4c", 0, 0.1373, 0.25], ["Pt", "4c", 0, 0.4126, 0.25]]}}, "values": {"formation_energy_eV_per_atom": -1.206, "energy_above_hull_meV_per_atom": 5, "band_gap_eV": 0.0, "states_at_fermi_level_per_eV_per_atom": 0.64, "unenhanced_sommerfeld_coefficient_mJ_per_K2_per_mol_of_atoms": 1.52, "density_g_per_cm3": 11.31, "volume_Å3_per_atom": 24.67, "magnetic_order_without_4f_moments": "none", "formation_energy_with_spin_orbit_eV_per_atom": -1.188, "band_gap_with_spin_orbit_eV": 0.0, "states_at_fermi_level_with_spin_orbit_per_eV_per_atom": 0.64, "dimensions_of_bonding": 3, "is_polar": false, "nearest_neighbours_Å": {"Pt–Pt": 2.98, "Pr–Pt": 3.01}, "neighbours": {"Pr": "7 Pt (1 at 3.01, 4 at 3.07 and 2 at 3.15 Å) and 8 Pr (2 at 3.77, 4 at 3.90 and 2 at 3.96 Å)", "Pt": "2 Pt at 2.98 Å and 7 Pr (1 at 3.01, 4 at 3.07 and 2 at 3.15 Å)"}, "lowest_mixture_of_other_formulas": [{"formula": "Pr5Pt6", "space_group": "Cmmm", "share_of_atoms": 0.55, "formation_energy_eV_per_atom": -1.158, "structure_is_from": "Alexandria"}, {"formula": "Pr5Pt4", "space_group": "Pnma", "share_of_atoms": 0.45, "formation_energy_eV_per_atom": -1.07, "structure_is_by_analogy": true}], "energy_above_that_mixture_meV_per_atom": -87}, "measured": ["The measured magnetic order is ferromagnetic, at 4.2 K, by neutron diffraction, on a polycrystal (Castets et al., Solid State Communications, 1982). The calculation holds the 4f electrons of Pr in the core, and so leaves out their moments.", "The measured ordered moment of its Pr atoms is 2.2 ± 0.2 μB, at 4.2 K, by neutron diffraction, on a polycrystal (Castets et al., Solid State Communications, 1982). The calculation holds the 4f electrons of Pr in the core, and so leaves out their moments.", "The measured Curie temperature is 15 K, from the a.c. susceptibility, on a polycrystal (Castets et al., Solid State Communications, 1982). The calculation holds the 4f electrons of Pr in the core, and so leaves out their moments.", "The measured effective moment of the f ion is 3.46 μB, fitted above 180 K, from the magnetic susceptibility, on a polycrystal (Castets et al., Solid State Communications, 1982).", "A real order can be non-collinear, or repeat over a longer distance than any of the few arrangements that are calculated.", "An ordered moment that is measured by neutrons includes the orbital part, and in an antiferromagnet is lowered by zero-point fluctuations of the spins, while a calculated one is the spin within a sphere.", "Measured: formation enthalpy -206.9 kJ/mol (298 K, high temperature calorimetry)."], "notes_on_the_results": {"notes": ["The crystal lies 5 meV per atom above another structure of this formula, one from the Materials Project in space group Pnma. That structure has a formation energy of −1.211 eV per atom and 24.6 Å³ per atom, and is listed with 8 atoms in its primitive cell. On its own mesh of k-points, that structure's gap is zero in r²SCAN. The Materials Project or the COD lists a sample in that space group.", "The relaxed crystal is itself among the listed phases, one from the Materials Project, and the Materials Project or the COD lists a sample in its space group.", "No lower state came from starting with parallel or opposed spins."]}, "run_times": {"relaxation_and_ground_state": ["The learned potential PET-OMat, first guess at the structure, which DFT may not use (4 atoms): 6 s on 4 vCPUs (AMD EPYC).", "Our DFT code, r²SCAN single point, 9 runs: from 4 s (4 atoms, 384 k-points, light settings) to 14 s (8 atoms, 160 k-points, spin-polarised, light settings) on 4 vCPUs (AMD EPYC), summing to 76 s.", "Our DFT code, r²SCAN single point, 2 runs (8 atoms, 192 k-points, spin-polarised, light settings): 6 to 9 s each on 16 vCPUs (AMD EPYC).", "Our DFT code, r²SCAN relaxation (4 atoms, 420 k-points, 4 steps): 7 s on 4 vCPUs (AMD EPYC).", "Our DFT code, r²SCAN relaxation (4 atoms, 2,160 k-points, 5 steps): 14 s on 16 vCPUs (AMD EPYC).", "Our DFT code, r²SCAN single point with band energies (4 atoms, 480 k-points, bands at 358 k-points): 14 s on 4 vCPUs (AMD EPYC)."]}}